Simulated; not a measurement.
{"formula": "Cs4PbO3", "space_group": "P2_1", "property": "surface energy and band edges", "of": {"face": "(1 0 0)", "termination": "Cs, with Cs at 0.31 Å and O at 1.01 Å beneath it as cut"}, "method": {"name": "r²SCAN+rVV10 on a slab, with HSE06 for the band edges that are marked so", "program": "dft", "known_error": "In our tests on ten faces, ionisation energies were on average 0.4 eV off in HSE06 and 0.8 in r²SCAN, and up to 1.1 and 1.7 too low (MgO), and seven faces' affinities 0.3 and 0.4 eV off on average, and up to 0.9 and 1.2; the surface energy is untested."}, "notes": ["The cut parts a slightly buckled plane of atoms, and a face that ends in the whole plane can have very different values.", "The cut breaks 11.8 Cs–O (2.96 to 3.36 Å) bonds per nm², for the two new faces together.", "The slab is bare and stoichiometric. A learned potential (PET-OMat) chose its cut and starting positions, from which r²SCAN+rVV10 relaxed it, with its middle held. A reconstruction may have been missed.", "The remaining notes are on the crystal's structure and ground state.", "A real form can lie above another if it is made at high pressure or temperature. DFT can also misrank two forms, as r²SCAN puts rutile above anatase, and hcp Co above bcc.", "The gap in r²SCAN+rVV10 is typically 20 to 30% too narrow, by our tests."], "caution": "Some of these results are doubtful; see the notes after them.", "structure": {"cell": {"a": 11.53, "b": 7.187, "c": 11.812, "beta": 111.19}, "sites": [["Cs", "2a", 0.0377, -0.0214, 0.4272], ["Cs", "2a", 0.0085, 0.2105, 0.9087], ["Cs", "2a", 0.1613, 0.5, 0.396], ["Cs", "2a", 0.1887, 0.822, 0.8232], ["Cs", "2a", 0.3292, 0.5731, 0.1504], ["Cs", "2a", 0.364, 0.8721, 0.6179], ["Cs", "2a", 0.4543, 0.0783, 0.0822], ["Cs", "2a", 0.4725, 0.3713, 0.5994], ["Pb", "2a", 0.2124, 0.0764, 0.226], ["Pb", "2a", 0.2532, 0.3162, 0.7843], ["O", "2a", 0.1025, 0.1334, 0.67], ["O", "2a", 0.2081, 0.9503, 0.0564], ["O", "2a", 0.2501, 0.5318, 0.6543], ["O", "2a", 0.2483, 0.8206, 0.3301], ["O", "2a", 0.3932, 0.2072, 0.2946], ["O", "2a", 0.4212, 0.1654, 0.8018]], "relaxed_in": "r²SCAN+rVV10", "starting_structure": "a measured one from the Crystallography Open Database", "slab": {"atoms": 64, "thickness_A": 21.5, "surface_cell": {"a": 7.19, "b": 11.81, "gamma": 90.0}}}, "values": {"surface_energy_J_per_m2": 0.31, "ionisation_energy_eV": 1.83, "electron_affinity_eV": -0.44, "ionisation_energy_hse06_eV": 2.15, "electron_affinity_hse06_eV": -0.72, "tensile_surface_stress_averaged_over_directions_N_per_m": 0.0, "outer_atoms_move_out_from_slab_middle_A": {"Cs": -0.14}}, "ground_state": {"method": "r²SCAN+rVV10", "program": "dft", "energy_above_hull_meV_per_atom": 26, "magnetic_order": "none"}, "notes_on_the_results": {"notes": ["Relaxing moves Cs atoms by up to 1.3 Å, so the values are of a face that has rearranged, and may no longer end as it was cut.", "The slab's lowest empty level lies 1.0 eV below the crystal's conduction band. It isn't counted as a state of the face, since it is bound by under 0.7 eV, if at all, and so probably spreads into the vacuum.", "The values leave out spin–orbit coupling, which takes the crystal's gap from 2.27 to 2.29 eV, and can move both band edges.", "The remaining notes are on the crystal's structure and ground state.", "The crystal's relaxation moved far from the starting structure.", "The crystal lies 26 meV per atom above another structure of this formula, one built by analogy with a form of Cs₄SnO₃, in space group P-1."]}, "run_times": {"this_property": ["The learned potential PET-OMat, first guess at the structure, which DFT may not use (32 atoms): 12 s on 4 vCPUs (AMD EPYC).", "The learned potential PET-OMat, screening and relaxations of candidate slabs, 3 runs (at most 128 atoms): from 82 s (1 face) to 12 min (15 faces) on 16 vCPUs, summing to 17 min.", "r²SCAN+rVV10 relaxation in a fixed cell, 8 runs (6 k-points, cell with vacuum): from 24 s (32 atoms, 5 steps) to 2.8 min (96 atoms, 8 steps) on 16 vCPUs, summing to 10 min.", "r²SCAN+rVV10 single point, 19 runs: from 8 s (32 atoms, 4 k-points, cell with vacuum) to 10 min (96 atoms, 40 k-points, cell with vacuum) on 16 vCPUs, summing to 21 min.", "r²SCAN+rVV10 single point with band energies, 6 runs: from 10 s (32 atoms, 12 k-points, bands at 1 k-point) to 4.3 min (96 atoms, 12 k-points, bands at 17 k-points, cell with vacuum) on 16 vCPUs, summing to 9.0 min.", "HSE06 single point with band energies (32 atoms, 12 k-points, bands at 5 k-points): 67 s on 32 vCPUs (AMD EPYC).", "HSE06 single point, 3 runs (32 atoms, 4 k-points, cell with vacuum): 44 to 67 s each on 16 vCPUs, summing to 2.9 min.", "Together these used 17 vCPU-hours.", "These runs were for 5 cuts of its faces together."]}}